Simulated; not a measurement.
{"formula": "La2Au3Zn2", "space_group": "Cmcm", "property": "orbital make-up of the electronic states", "method": {"name": "r²SCAN, with Löwdin's projections of the states", "program": "our DFT code", "known_error": "In our tests on 61 crystals, our DFT code and VASP agreed within 0.05 eV on a centre and 1 point on a share nine times in ten, but another choice of orbitals often changes a share by 10 to 60% of itself, and typically moves a centre by 0.1 eV, or by 0.3 for an early metal's d and 0.7 for a metal's p."}, "notes": ["Our DFT code projects the states on free atoms' orbitals, made orthogonal by Löwdin's method, and our own script averages over energy, so counts and shares are approximate.", "A shell's centre is the mean energy of the middle 80% of its filled states, over all its element's atoms, and its marks are the means around their 10% and 90% points. Its count includes its share of the bonds, so a formally empty shell has one too.", "In our tests against measurement (in arXiv:1505.05245 and arXiv:2007.11150), r²SCAN put the d states of Zn and Cd 1.6 to 3.2 eV too high.", "Energies are from the Fermi level, and states are counted down to −12 eV, or −17 for La 5d and Zn 3d. A shell may have gaps between its marks, so its centre is a mean and needn't be a level. Weight in a distant band can pull a mark far out, and the centre too.", "Densities of states are of both spins, and are converged to about 5%, except beside narrow peaks and in dips. Those at the Fermi level are averaged over about 0.1 eV, so beside a steep edge they take in its tail.", "The rest of the states lies in shells that aren't named, such as most elements' outer s, or in no orbital, as between the atoms. Most metals' empty p shells aren't projected on, so their neighbours' counts and shares take in part of that weight.", "The d shell of La is wide enough to take in part of the neighbours' states, so its weight in the filled states and at the Fermi level can be too high.", "The f shell of La is empty in the free atom, so its count is mixed in from other states, and its weight in the filled states and at the Fermi level depends much on the projection.", "These states are calculated without spin–orbit coupling, which would split Au 5d."], "structure": {"cell": {"a": 4.242, "b": 19.84, "c": 7.513}, "sites": [["La", "4c", 0, 0.0589, 0.25], ["La", "4c", 0, 0.8415, 0.25], ["Au", "4c", 0, 0.2249, 0.25], ["Au", "8f", 0, 0.4345, 0.0588], ["Zn", "8f", 0, 0.3091, 0.5639]], "relaxed_in": "r²SCAN", "starting_structure": "a calculated one from the Alexandria database"}, "values": {"filled_shells": {"La 5d": {"electrons_per_atom": 2.4, "centre_eV": -2.65, "lower_mark_eV": -6.1, "upper_mark_eV": -0.2}, "La 4f": {"electrons_per_atom": 0.2, "centre_eV": -2.22, "lower_mark_eV": -5.6, "upper_mark_eV": -0.2}, "Au 5d": {"electrons_per_atom": 9.6, "centre_eV": -5.08, "lower_mark_eV": -6.2, "upper_mark_eV": -4.0}, "Zn 3d": {"electrons_per_atom": 10.0, "centre_eV": -7.51, "lower_mark_eV": -7.8, "upper_mark_eV": -6.8}}, "states_at_the_fermi_level_per_eV_per_atom": 0.6, "mean_states_per_eV_per_atom_in_ranges_from_the_fermi_level": {"−1.5 to 0 eV": 0.43, "−0.3 to 0 eV": 0.55, "0 to 0.3 eV": 0.74, "0 to 1.5 eV": 0.68}, "shares_at_the_fermi_level_percent": {"La 5d": 52, "La 4f": 7, "Au 5d": 4, "the rest": 37}, "states_at_the_fermi_level_per_eV_per_atom_of_its_element": {"La 5d": 1.09, "La 4f": 0.14, "Au 5d": 0.056, "Zn 3d": 0.007}}, "ground_state": {"method": "r²SCAN", "program": "our DFT code", "energy_above_hull_meV_per_atom": 15, "magnetic_order": "none"}, "notes_on_the_results": {"notes": ["Within 1.5 eV of the Fermi level the density of states, per eV and atom and averaged over about 0.1 eV, is highest (0.89) at +0.80 eV. Within 1.5 eV of the Fermi level it is lowest (0.23) at −1.35 eV."]}, "run_times": {"this_property": ["Our DFT code, r²SCAN single point with density of states (14 atoms, 405 k-points, 2,304-point k-mesh for the density of states): 92 s on 16 vCPUs (AMD EPYC)."]}}